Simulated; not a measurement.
{"material": "amorphous Sn₅₇In₂₀Ga₁₄Zn₉ oxide", "nominal_atomic_percent": {"Ga": 5.11, "In": 7.3, "O": 63.5, "Sn": 20.8, "Zn": 3.28}, "how_its_cells_were_made": "The learned potential PET-MAD-S 1.6 cooled 6 melts of about 97 atoms (starting temperature 3300 to 3700 K) at 72 to 81 K/ps, with its pressure corrected to DFT's, to 45% of their starting temperature, and then to 300 K in a few ps. VASP, in r²SCAN+rVV10 without spin, then relaxed each glass's atoms and volume at 0 K. Springs kept the hot anions from pairing. So fast a quench leaves more disorder than a real glass has, and the composition may really crystallise or unmix.", "cells": 6, "density": {"method": "The volume that VASP's r²SCAN+rVV10 gave after the learned potential's quench.", "known_error": "It was 4% from the measured density (root mean square) in 45 oxide glasses and dense films.", "g_per_cm3": 6.54}, "thermal_conductivity": {"method": "Calculated by the harmonic theory of Allen and Feldman, in r²SCAN+rVV10 without spin, by our plane-wave PAW DFT code. That relaxed each cell's atoms again at its volume, to 0.003 eV/Å, and found its force constants by perturbation theory, at 500 eV and Γ. They were interpolated to 4×4×4 wavevectors, with the long-ranged forces of the Born charges. A mode's diffusivity sums its couplings to the others by the heat flux, and we gave that sum's delta function a Gaussian's standard deviation of 1.1 meV, which is four spacings of the lower half of the modes. The modes have Bose–Einstein statistics, and the structure is frozen at every temperature. Anharmonicity, the long free paths of sound waves, any electrons' heat and a film's interfaces are left out.", "known_error": "It usually reads low, and it failed its check on films. For about 55 bulk oxide glasses at room temperature, it gave a median 0.8 of the measured value, and 0.65 to 1.1 for eight in ten. About a quarter of those were measured as diffusivities, which we multiplied by our own heat capacities. For 19 oxide and nitride films the median was 0.8 too, but that range was 0.5 to 1.6, and it predicted the changes between one laboratory's films no better than assuming none. In–Zn and In–Ga–Zn oxides read 0.45 to 0.75, and no oxide of Hf or Zr could be checked. Other temperatures are nearly unchecked, and the cold values can be much lower still, as Si₃N₄'s was at 100 K.", "numerical_tests": "In tests on three to fourteen oxide cells each, other k-points, a higher cutoff or HSE06 moved the value at 300 K by under 2%. Twice the atoms moved Al₂O₃'s by 2%, and SiO₂'s by −1 ± 8%. VASP's force constants, with our own sum, agreed within 3% in two cells.", "at_300_k_w_per_m_k": 0.834, "its_standard_error_over_the_cells": 0.02, "by_cell_at_300_k_w_per_m_k": {"1": 0.874, "2": 0.855, "3": 0.865, "4": 0.788, "5": 0.781, "6": 0.843}, "thermal_diffusivity_at_300_k_mm2_per_s": 0.329, "by_temperature_w_per_m_k": {"100 K": 0.449, "150 K": 0.601, "200 K": 0.707, "250 K": 0.782, "300 K": 0.834, "400 K": 0.898, "500 K": 0.934, "600 K": 0.954}}, "minimum_thermal_conductivity": {"method": "Cahill and Pohl's formula, for comparison, with the speeds of sound from Voigt's averages of VASP's r²SCAN+rVV10 elastic constants. For those a learned potential proposed how the ions follow a strain.", "known_error": "For about 75 oxides and nitrides, the value at 300 K was a median 1.0 times the measured one, and 0.7 to 1.6 for eight in ten. Such cells' Young's moduli average about a fifth under the measured ones, so the speeds are probably a tenth low.", "longitudinal_and_transverse_speeds_km_per_s": [5.27, 2.72], "at_300_k_w_per_m_k": 0.98, "at_high_temperature_w_per_m_k": 1.1}, "thermodynamics": {"method": "Our harmonic sums over the same r²SCAN+rVV10 modes of our DFT code, at constant volume.", "known_error": "They weren't checked against measurements. They leave out anharmonicity, expansion, the glass transition and the configurational entropy.", "heat_capacity_j_per_g_k": {"100 K": 0.163, "150 K": 0.244, "200 K": 0.307, "250 K": 0.354, "300 K": 0.388, "400 K": 0.432, "500 K": 0.456, "600 K": 0.471}, "vibrational_entropy_at_300_k_j_per_k_and_mole_of_atoms": 20.1, "zero_point_energy_mev_per_atom": 67.0}, "vibrations": {"method": "Our sums over the same harmonic r²SCAN+rVV10 modes and Allen–Feldman diffusivities of our DFT code, with the cells pooled. A participation ratio is 1 where all atoms share a mode's energy equally.", "known_error": "They weren't checked against measurements. In four cells of various glasses, VASP's wavenumbers agreed within about 5 cm⁻¹ (root mean square). So small a cell describes the lowest band poorly, and overstates a localised mode's participation ratio.", "columns": ["per cent of the modes", "their mean diffusivity in mm²/s", "per cent of the conductivity at 300 K", "their mean participation ratio at Γ", "per cent of the infrared intensity at Γ, by the Born charges of every cell"], "by_wavenumber_per_cm": {"0 to 50": [1.5, 0.988, 5.7, 0.14, 0.2], "50 to 100": [7.5, 0.514, 15.3, 0.27, 1.2], "100 to 150": [10.6, 0.433, 17.7, 0.31, 2.1], "150 to 200": [9.5, 0.402, 14.4, 0.37, 4.0], "200 to 250": [9.2, 0.323, 10.8, 0.4, 6.6], "250 to 300": [7.9, 0.254, 7.0, 0.38, 8.0], "300 to 350": [6.5, 0.217, 4.6, 0.34, 9.5], "350 to 400": [5.7, 0.212, 3.8, 0.27, 9.1], "400 to 450": [6.3, 0.239, 4.3, 0.27, 12.8], "450 to 500": [6.5, 0.259, 4.5, 0.27, 14.1], "500 to 550": [6.0, 0.276, 4.0, 0.27, 10.8], "550 to 600": [5.8, 0.246, 3.2, 0.25, 7.1], "600 to 650": [5.4, 0.215, 2.3, 0.22, 5.5], "650 to 700": [4.9, 0.185, 1.6, 0.18, 4.3], "700 to 750": [4.0, 0.111, 0.7, 0.11, 2.8], "750 to 800": [2.1, 0.046, 0.1, 0.05, 1.3], "800 to 850": [0.7, 0.035, 0.0, 0.03, 0.7]}}, "dielectric_response": {"method": "Perturbation theory in r²SCAN+rVV10 by our DFT code, on a shifted 2×2×2 mesh, with the ions' part from the harmonic modes at Γ. One soft mode can dominate that part in a cell, so these are medians over every cell.", "known_error": "These weren't themselves checked against measurements. In 356 oxide cells both constants were a median 2% above those of a method in VASP, whose static constant erred by about 25% against measured oxides. That one was 1.6 to 1.8 times too high for five of nine films with much La or Zr, and only 0.4 to 0.6 of the four highest measured constants, those of Nb₂O₅, SrTa₂O₆, LaLuO₃ and a bismuth borate.", "electronic_dielectric_constant": 4.27, "static_dielectric_constant": 15.3, "mean_born_charges_e": {"Ga": 3.1, "In": 3.39, "O": -2.09, "Sn": 4.09, "Zn": 2.2}}, "run_times": ["r²SCAN+rVV10 relaxation, perturbation theory with a field and Allen–Feldman sums in our DFT code, 6 runs (96 to 99 atoms): 544 to 740 s each on 16 vCPUs (AMD EPYC)."]}